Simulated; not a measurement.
{"formula": "ScMg6Ag", "space_group": "P-6m2", "property": "electric field gradients and quadrupole couplings", "method": {"name": "r²SCAN", "program": "dft", "known_error": "In our tests on 74 crystals, 83 quadrupole couplings of various elements lay typically 10% from the measured ones, and within 25% four times in five, though small ones can be far off."}, "notes": ["The gradients are for atoms at rest. Vzz is the tensor's principal value of largest size. A coupling is the size of eQVzz/h, for the isotope's tabulated quadrupole moment Q (Stone, IAEA, INDC(NDS)-0833, 2021). A site's number counts its element's sites in the structure's order."], "caution": "Some of these results are doubtful; see the notes after them.", "values": {"sites": {"Sc": {"Vzz_1e21_V_per_m2": 1.98, "asymmetry": 0.0, "Vzz_axis": "along c", "isotope": "45Sc", "quadrupole_coupling_size_MHz": 10.5, "highest_NQR_line_MHz": 2.25}, "Mg1": {"Vzz_1e21_V_per_m2": -1.16, "asymmetry": 0.23, "isotope": "25Mg", "quadrupole_coupling_size_MHz": 5.57, "highest_NQR_line_MHz": 1.65}, "Mg2": {"Vzz_1e21_V_per_m2": 0.55, "asymmetry": 0.55, "isotope": "25Mg", "quadrupole_coupling_size_MHz": 2.64, "highest_NQR_line_MHz": 0.753}, "Ag": {"Vzz_1e21_V_per_m2": -1.28, "asymmetry": 0.0}}}, "structure": {"cell": {"a": 6.348, "c": 4.987}, "sites": [["Sc", "1a", 0, 0, 0], ["Mg", "3j", 0.499, 0.501, 0], ["Mg", "3k", 0.8336, 0.1664, 0.5], ["Ag", "1d", "1/3", "2/3", 0.5]], "relaxed_in": "r²SCAN", "starting_structure": "a calculated one from the Open Quantum Materials Database"}, "ground_state": {"method": "r²SCAN", "program": "dft", "energy_above_hull_meV_per_atom": 84, "magnetic_order": "none"}, "notes_on_the_results": {"notes": ["At Mg1, Mg2 and Ag, a coarser mesh of k-points may change the gradient by up to a quarter, or by 0.04 × 10²¹ V/m² where it is small."]}, "run_times": {"this_property": ["r²SCAN single point with electric field gradients (8 atoms, 2,873 k-points): 21 s on 16 vCPUs (Intel Xeon).", "r²SCAN single point with electric field gradients (8 atoms, 1,300 k-points): 32 s on 4 vCPUs (Intel Xeon).", "Together these used 7.7 vCPU-minutes."]}}